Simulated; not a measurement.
{"formula": "CoC2O4·4H2O", "space_group": "P-1", "property": "band gap", "method": {"name": "HSE06, without phonons or spin–orbit coupling", "program": "dft", "known_error": "In our tests on 44 magnetic insulators of 3d metals, HSE06 missed the measured gap, mostly an edge of absorption, by 0.7 eV on average, and was usually too wide."}, "notes": ["Whether the gap is direct is judged in the zone of the magnetic cell, which is twice as large as the crystal's primitive cell and folds its bands.", "Excitations within a partly filled d shell can absorb light far below this gap.", "The remaining notes are on the crystal's structure and ground state.", "r²SCAN+U+rVV10 can choose the wrong magnetic order, or give one to a crystal that really has none."], "structure": {"cell": {"a": 5.989, "b": 8.63, "c": 10.998, "alpha": 68.26, "beta": 80.62, "gamma": 72.47}, "sites": [["Co", "1a", 0, 0, 0], ["Co", "2i", 0.0158, 0.3549, 0.3162], ["H", "2i", 0.2329, 0.5589, 0.1293], ["H", "2i", 0.3153, 0.8207, 0.601], ["H", "2i", 0.3035, 0.7785, 0.2826], ["H", "2i", 0.3135, 0.4023, 0.933], ["H", "2i", 0.3108, 0.0516, 0.8001], ["H", "2i", 0.3072, 0.0952, 0.5898], ["H", "2i", 0.3326, 0.5242, 0.2622], ["H", "2i", 0.3159, 0.7238, 0.4996], ["H", "2i", 0.3448, 0.1427, 0.9002], ["H", "2i", 0.4627, 0.3552, 0.6591], ["H", "2i", 0.4701, 0.7457, -0.0019], ["H", "2i", 0.4695, 0.0432, 0.3402], ["C", "2i", 0.061, 0.735, 0.8927], ["C", "2i", 0.0913, 0.4185, 0.5385], ["C", "2i", 0.1058, 0.1025, 0.1964], ["O", "2i", 0.1158, 0.6027, 0.8611], ["O", "2i", 0.1309, 0.7475, 0.9898], ["O", "2i", 0.1512, 0.4152, 0.6435], ["O", "2i", 0.1579, 0.9679, 0.1675], ["O", "2i", 0.1667, 0.3005, 0.4896], ["O", "2i", 0.1752, 0.1169, 0.2926], ["O", "2i", 0.2761, 0.7247, 0.5894], ["O", "2i", 0.2845, 0.4675, 0.2122], ["O", "2i", 0.2917, 0.0503, 0.8902], ["O", "2i", 0.3612, 0.9799, 0.6553], ["O", "2i", 0.3665, 0.6675, 0.3513], ["O", "2i", 0.3814, 0.2774, 0.9663]], "relaxed_in": "r²SCAN+U+rVV10 (U = 2.3 eV on Co)", "starting_structure": "a calculated one from the Materials Project"}, "values": {"band_gap_eV": 4.32, "gap_type": "direct", "least_direct_gap_eV": 4.32, "sizes_of_the_largest_moments_within_atomic_spheres_μB": {"Co": 2.63}}, "ground_state": {"method": "r²SCAN+U+rVV10", "program": "dft", "energy_above_hull_meV_per_atom": 29, "band_gap_eV": 3.37, "magnetic_order": "antiferromagnetic"}, "run_times": {"this_property": ["HSE06 single point with band energies (114 atoms, 8 k-points, bands at 2 k-points, spin-polarised): 2.0 min on 32 vCPUs (AMD EPYC)."]}}